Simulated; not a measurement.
{"formula": "LaAlO3", "space_group": "R-3c", "property": "relaxed structure and ground state", "method": {"name": "r²SCAN+D4", "program": "dft", "in_general": "The crystal is relaxed with density functional theory in a plane-wave PAW code, using r²SCAN+D4, with spin. That is r²SCAN, a meta-GGA functional, with the D4 correction for dispersion forces. DFT starts from a learned potential's guess (PET-MAD or PET-OMat) where that lies near the starting structure, and from the starting structure too where the guess goes far. A few collinear magnetic orders are tried wherever a moment survives, and the relaxation keeps the starting symmetry unless such an order lowers it. All this is at 0 K, for perfectly ordered crystals, without zero-point energy, spin–orbit coupling or a Hubbard U. D4 adds an attraction between pairs of atoms, whose strength goes by their elements, their numbers of neighbours and their estimated charges, and a term for triples. For many elements the pairs' strength can change abruptly with the number of neighbours, which put steps of up to 40 meV per atom in the energies of their measured crystals as we scaled the cells. Such steps turned up with Be, Na, Mg, K, Ca, Cr, Mn, Fe, Co, Ni, Rb, Sr, Tc, Ru, Pd, In, Sn, Cs, Ba, Eu, Re, Os, Tl and Pb, though seldom with some of them. Smaller ones, of up to about 7 meV per atom, also turned up with some of the other elements, most often Mo and W."}, "values": {"volume_Å3_per_atom": 10.83, "density_g_per_cm3": 6.56, "formation_energy_eV_per_atom": -3.68, "band_gap_eV": 4.39, "least_direct_gap_eV": 4.44, "magnetic_order": "none"}, "structure": {"cell": {"a": 5.355, "c": 13.079}, "sites": [["La", "6a", 0, 0, 0.25], ["Al", "6b", 0, 0, 0], ["O", "18e", 0.4709, 0, 0.25]], "relaxed_in": "r²SCAN+D4", "starting_structure": "a measured one from the Crystallography Open Database", "before_relaxation": {"space_group": "R-3c", "cell": {"a": 5.36, "c": 13.086}, "sites": [["La", "6a", 0, 0, 0.25], ["Al", "6b", 0, 0, 0], ["O", "18e", 0.4719, 0, 0.25]]}}, "measured": ["Measured at an unlisted temperature: a = 5.360 Å and c = 13.086 Å (Journal of Physics: Condensed Matter 12, 349, 2000; COD 1521190). The relaxed volume is 0.2% smaller. In the measured cell, the relaxed fractional coordinates put every atom within 0.01 Å of its measured place."], "notes_on_the_results": {"notes": ["Relaxed LaAlO₃: space group R-3c, 10 atoms in the primitive cell, 10.83 Å³ per atom, 6.56 g/cm³", "Neighbours: La has 12 O (3 at 2.52, 6 at 2.68 and 3 at 2.83 Å) [LaO₁₂ cuboctahedron]. Al has 6 O at 1.90 Å [AlO₆ octahedron]. O has 2 Al at 1.90 Å (171° apart) and 4 La (1 at 2.52, 2 at 2.68 and 1 at 2.83 Å). The shortest La–Al distance is 3.27 Å, La–La 3.78 Å and Al–Al 3.78 Å.", "Formation energy: −3.680 eV per atom, from double hcp La (space group P6_3/mmc), fcc Al (space group Fm-3m) and O₂ molecules.", "Magnetism: no moments survive from a start with parallel spins.", "Band gap (r²SCAN+D4): 4.39 eV, indirect, from the zone-boundary point k = (0, 0.5, 1) to Γ. The least direct gap is 4.44 eV, at Γ. Here k is in the reciprocal axes of the conventional cell."]}, "run_times": {"this_calculation": ["r²SCAN+D4 single point, 2 runs (10 atoms): 4 s (108 k-points, spin-polarised) and 4 s (7×7×7 k-mesh) on 4 vCPUs (AMD EPYC).", "r²SCAN+D4 relaxation (10 atoms, 108 k-points, 6 steps): 6 s on 4 vCPUs (AMD EPYC).", "r²SCAN+D4 single point with band energies, 2 runs (10 atoms, 108 k-points): 3 s (bands at 8 k-points) and 5 s (bands at 66 k-points) on 4 vCPUs (AMD EPYC).", "Together these used 88 vCPU-seconds."]}}